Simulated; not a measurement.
{"formula": "La3GdO4Br4", "space_group": "P4mm", "property": "refractive index and optical absorption", "method": {"name": "r²SCAN by independent particles, moved to HSE06's gap, without excitons, local fields, phonons or spin–orbit coupling", "program": "dft", "known_error": "We have no test on magnets, and in our tests on 54 other crystals with direct gaps over 1.2 eV, it missed the refractive index measured below the gap by 3% on average."}, "notes": ["The remaining notes are on the crystal's structure and ground state.", "The gap in r²SCAN is typically 20 to 30% too narrow, by our tests.", "r²SCAN can choose the wrong magnetic order, or give one to a crystal that really has none."], "values": {"refractive_index_at_long_wavelengths": 1.98, "electronic_permittivity": 3.94, "refractive_index_at_589_nm": 2.02, "refractive_index_at_589_nm_by_polarisation": {"across c": 2.04, "along c": 1.98}, "birefringence_at_long_wavelengths": 0.062, "birefringence_at_589_nm": 0.065, "abbe_number": 39, "onset_of_direct_absorption_at_1_per_μm_eV": 5.49, "onset_above_band_gap_eV": 0.13, "onset_of_direct_absorption_at_10_per_μm_eV": 6.51, "direct_absorption_at_589_nm_per_μm": 0, "efficiency_of_an_ideal_solar_cell_0.5_μm_thick_by_direct_absorption_percent": 0.0}, "structure": {"cell": {"a": 4.063, "c": 15.961}, "sites": [["La", "1a", 0, 0, 0], ["La", "1a", 0, 0, 0.4912], ["La", "1b", 0.5, 0.5, 0.6459], ["Gd", "1b", 0.5, 0.5, 0.1456], ["O", "2c", 0.5, 0, 0.0772], ["O", "2c", 0.5, 0, 0.5691], ["Br", "1a", 0, 0, 0.2439], ["Br", "1a", 0, 0, 0.7467], ["Br", "1b", 0.5, 0.5, 0.3932], ["Br", "1b", 0.5, 0.5, 0.9015]], "relaxed_in": "r²SCAN", "starting_structure": "a calculated one from the Materials Project"}, "ground_state": {"method": "r²SCAN", "program": "dft", "energy_above_hull_meV_per_atom": 13, "magnetic_order": "antiferromagnetic"}, "notes_on_the_results": {"notes": ["Every transition is moved up by 1.24 eV, which makes the least direct gap 5.36 eV, as in HSE06. That is also its band gap.", "The transition across r²SCAN's least direct gap is weak: its Kane energy 2|p|²/m is 0.01 eV, as a mean over polarisations (0.00 across c and 0.04 along c). The first transition at that point whose mean Kane energy is 1 eV or more lies 0.79 eV higher.", "Some polarisation reaches 1 per μm at 5.48 eV, and at 5.56 eV all of them do, a spread of 0.08 eV. By axis, it is first reached at 5.48 eV across c and 5.56 eV along c.", "Up to 12 eV, the mean ε₂, smoothed by 0.1 eV, has a peak of 6.7 at 10.1 eV.", "In a magnet one shift for all transitions is crude, and those within an ion's own shell, which colour many such crystals, are missing. Local fields would lower the index and the absorption most for light polarised perpendicular to its layers. In our tests on four layered semiconductors, that index less the one within the layers was 0.2 to 0.6 too high, so a large birefringence may be half the real one, and a small one many times too small or of the wrong sign. r²SCAN misplaces the f levels of La and Gd, so the transitions from or to them are unreliable.", "The onsets share the error of HSE06's gap. In our tests on crystals other than halides to which it gave 4 to 6 eV, HSE06 missed 14 measured band gaps by 0.4 eV on average, nearly always too narrow, and 28 edges of absorption by as much, either way."]}, "run_times": {"this_property": ["HSE06 single point with band energies (24 atoms, 16 k-points, bands at 6 k-points, spin-polarised): 80 s on 16 vCPUs (Intel Xeon).", "r²SCAN single point with independent-particle optics (24 atoms, 100 k-points, 50-point k-mesh for the optics, 298 bands, k·p interpolation between the k-points, spin-polarised): 59 s on 16 vCPUs (AMD EPYC).", "r²SCAN single point with independent-particle optics (24 atoms, 100 k-points, 1 k-point for the optics, 147 empty bands, spin-polarised): 78 s on 16 vCPUs (AMD EPYC).", "Together these used 58 vCPU-minutes."]}}